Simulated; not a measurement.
{"formula": "BiSbSe3", "space_group": "Pnma", "property": "dielectric response", "method": {"name": "r²SCAN perturbation theory for the field, and r²SCAN+rVV10 finite displacements for the vibrations, at 0 K", "program": "dft", "known_error": "In our tests of r²SCAN on salts of Pb or Bi, without spin–orbit coupling, the static permittivity was typically 17% from the measured one and up to 68% (12 crystals), and the electronic permittivity was typically 26% too low where it was over 10 (6 crystals)."}, "notes": ["The indices and the reflectance, at normal incidence, hold well below the gap and above the vibrations, and the polarisability is by Clausius and Mossotti's relation. A single permittivity is a mean over directions, and the single index and the reflectance follow from the mean electronic permittivity. The principal indices are listed lowest first, and the birefringence is their spread.", "Tensors have x along a and y in the plane of a and b, and a Born tensor is that of the atom at its site's listed position, with a row for each direction of the field. An element's sites are numbered in the structure's order.", "The listed frequencies are harmonic, at Γ and transverse, with each degenerate set given once. Stability away from Γ wasn't calculated.", "The remaining notes are on the crystal's structure and ground state.", "The ground state's band edges weren't searched for again with spin–orbit coupling, so its gap with that may be too wide. The ground state's two gaps alone don't show whether spin–orbit coupling has inverted the bands.", "Without spin–orbit coupling, the gap in r²SCAN+rVV10 of a compound of Pb, Bi or Po can be far wider than the real one, as it is in PbTe and Bi₂Te₃.", "With spin–orbit coupling a gap in r²SCAN+rVV10 is usually too narrow, unless the bands are inverted, so it needn't be nearer the real one than the gap without."], "caution": "Some of these results are doubtful; see the notes after them.", "structure": {"cell": {"a": 10.868, "b": 4.076, "c": 13.413}, "sites": [["Bi", "4c", 0.163, 0.25, 0.0378], ["Sb", "4c", 0.0363, 0.25, 0.6367], ["Se", "4c", 0.1457, 0.25, 0.4605], ["Se", "4c", 0.3183, 0.25, 0.2102], ["Se", "4c", 0.4741, 0.25, 0.6293]], "relaxed_in": "r²SCAN+rVV10", "starting_structure": "a calculated one from the Alexandria database"}, "values": {"static_permittivity": 46.5, "electronic_permittivity": 13.7, "ionic_permittivity": 32.8, "refractive_index": 3.71, "principal_refractive_indices": [3.258, 3.808, 4.011], "birefringence": 0.753, "reflectance_below_the_gap": 0.331, "electronic_polarisability_Å3_per_formula_unit": 28.7, "static_permittivity_tensor": [[60.3, 0, 0], [0, 59.5, 0], [0, 0, 19.7]], "electronic_permittivity_tensor": [[14.5, 0, 0], [0, 16.1, 0], [0, 0, 10.6]], "born_charges_e": [{"site": "Bi", "mean": 5.15, "tensor": [[7.26, 0, 1.85], [0, 6.05, 0], [0.45, 0, 2.13]]}, {"site": "Sb", "mean": 4.51, "tensor": [[3.45, 0, 0.25], [0, 5.99, 0], [0.16, 0, 4.1]]}, {"site": "Se1", "mean": -3.33, "tensor": [[-3.74, 0, -0.97], [0, -4.03, 0], [-0.75, 0, -2.22]]}, {"site": "Se2", "mean": -2.96, "tensor": [[-3.22, 0, -1.21], [0, -4.18, 0], [-0.14, 0, -1.48]]}, {"site": "Se3", "mean": -3.37, "tensor": [[-3.75, 0, 0.01], [0, -3.83, 0], [-0.01, 0, -2.53]]}], "infrared_active_frequencies_cm-1": [17, 39, 43, 51, 52, 76, 79, 89, 89, 97, 125, 133, 136, 138, 141, 141, 167, 173, 181, 187, 200, 203], "permittivity_that_each_adds": [0.27, 3.68, 0.02, 1.5, 0.07, 0.03, 5.88, 13.9, 4.94, 0.08, 0.18, 0.38, 0.27, 0.38, 0.19, 0.04, 0.07, 0.75, 0.02, 0.09, 0.09, 0.02], "other_optical_frequencies_cm-1": [16, 32, 39, 42, 44, 51, 51, 52, 53, 60, 67, 76, 87, 91, 91, 99, 104, 104, 112, 118, 123, 125, 129, 131, 137, 138, 138, 148, 159, 162, 172, 181, 185, 194, 198], "highest_polar_longitudinal_frequency_cm-1": 207}, "ground_state": {"method": "r²SCAN+rVV10", "program": "dft", "energy_above_hull_meV_per_atom": 13, "magnetic_order": "none"}, "notes_on_the_results": {"notes": ["The least direct gap is only 1.16 eV in r²SCAN, whose gaps are usually too narrow, and spin–orbit coupling is left out, so the electronic permittivity and the figures that follow from it may be far off.", "Of the 32.8 that the ions add to the mean permittivity, 13.9 comes from the vibration at 89 cm⁻¹ (kinetic energy 58% Se, 31% Sb and 11% Bi), 5.88 from that at 79 cm⁻¹ (51% Bi, 38% Se and 11% Sb) and 4.94 from that at 89 cm⁻¹ (69% Se and 25% Sb). The lowest vibration that adds 0.1 or more is at 17 cm⁻¹ (42% Bi, 36% Se and 23% Sb), and adds 0.27. The polar vibrations' mean frequency, weighted by what each adds and taken over inverse squares, is 66 cm⁻¹.", "The lowest optical vibration's kinetic energy is 43% Bi, 36% Se and 21% Sb, and the highest one's 62% Se and 28% Sb.", "The lowest frequency is too near zero to tell whether the crystal would distort, since for such a vibration a real one under 20 cm⁻¹ can't be told from an imaginary one.", "Spin–orbit coupling may invert the bands, and these values, which leave it out, could then be far off.", "The structure's symmetry forbids piezoelectricity.", "The remaining notes are on the crystal's structure and ground state.", "Another structure of this formula, one from the Materials Project in space group Pnma too but with its atoms arranged differently, lies 8 meV per atom below the crystal."]}, "run_times": {"this_property": ["r²SCAN+rVV10 finite-difference Γ-point phonons with their ground state (20 atoms, 48 k-points): 4.6 min on 16 vCPUs (AMD EPYC).", "r²SCAN DFPT permittivity and Born charges with their ground state (20 atoms, 48 k-points, 144-point k-mesh for the density and further k-points of its own for the field's response): 6.6 min on 16 vCPUs (AMD EPYC).", "Together these used 3.0 vCPU-hours."]}}